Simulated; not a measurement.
{"material": "amorphous SiO₂/largely crystalline HfO₂ with an oxide layer of 50% Li and 50% Ti", "family": "dipole layers between amorphous silica and largely crystalline hafnia", "design": {"dopant": "Li", "codopant": "Ti", "share": 50}, "added_cations_1e14_per_cm2": {"Li": 3.63, "Ti": 3.63}, "method": "Learned potentials made this structure. NEP89 quenched the two films, and PET-MAD relaxed them, and then, with every mass set to 25 u, melted the middle of the stack at 5000 K, held it at 3200 K for 4.5 ps, cooled it to 1400 K in 9 ps and then to 100 K, and relaxed it. r²SCAN at 500 eV (PAW, Γ point, dipole correction) then relaxed it for up to 12 steps, towards 0.12 eV/Å. Atoms tagged 0 stayed where the potentials put them, and those tagged 2 moved as one body. The undoped stacks' and crystalline oxides' values were calculated beforehand in the DFT code, with the same PAW files. A threshold shift is the vacuum step of a blank, which is the same stack with a layer of HfO₂, less this stack's.", "check_against_measurements": "This method missed its check: for six elements, differences between mean shifts were 0.32 V off, where 0.25 was allowed and predicting no change gives 0.44. That supports a large change's direction, and not its size. The other quantities are unchecked. No measured shift was compared for Li. Measured with Ti alone, in other stacks: about +0.25 V for 1 nm of its oxide (Maeng et al., Applied Physics Letters 96, 082905, 2010).", "limits": "There is no silicon channel, gate metal or fixed charge, and the layer was put at the interface by hand. The potentials have no explicit long-range electrostatics. PET-MAD's energies favour large dipoles more than r²SCAN's do, so it probably exaggerates differences between layers. The slab's free faces can set its gap. The melt's height is fixed by an assumed volume for each oxide, which the added thickness mostly repeats.", "note": "This is one small glass. Its step scatters from glass to glass by 0.6 to 1.2 V, depending on the layer, so only the mean of many is a prediction. A state's shares are as the DFT code divides it among the atoms, and another division would give other shares.", "zero_of_the_shifts": "The blank only adds HfO₂ to HfO₂, which should shift nothing, yet its vacuum step lies 0.26 ± 0.05 V from that of the stack with no layer, for an unknown cause. So the zero of these shifts is unsure by about that much, and those from the blank were mostly more negative than the measured ones.", "threshold_shift_of_all_cells_V": {"mean": -0.652, "standard_error": 0.075, "cells": 128, "mean_from_the_stack_with_no_layer": -0.387}, "r2SCAN": {"vacuum_step_hafnia_less_silica_eV": 0.9, "slab_gap_eV": 3.286, "highest_filled_state_shares": {"O": 0.95, "Si": 0.0, "Hf": 0.05, "Ti": 0.0, "Li": 0.0}, "lowest_empty_state_shares": {"O": 0.19, "Si": 0.0, "Hf": 0.03, "Ti": 0.77, "Li": 0.0}, "threshold_shift_V": -2.317, "largest_force_left_eV_per_angstrom": 0.113, "dopants": {"Li": {"effective_coordination_number": 4.09, "oxygen_bond_angstrom": 2.039, "share_of_its_oxygens_on_Si": 0.56, "share_of_its_oxygens_on_Hf": 0.5}, "Ti": {"effective_coordination_number": 4.24, "oxygen_bond_angstrom": 1.856, "share_of_its_oxygens_on_Si": 0.44, "share_of_its_oxygens_on_Hf": 0.5}}, "Si_O_Si_bridges": 42, "oxygens_on_one_Si": 12, "O_O_bonds": 0}, "structure_from_the_learned_potentials": {"cell_angstrom": [10.5, 10.5, 28.0], "elements": "O O O O O O Si O O O O O Si Si O O Si O O Si O O Si Si O O O Si O Si Si O O O O O Si O O O Si O O Si Si Si O Si Si Si Si Si O O Si Si O O O O O Si O O Si O O O O O O O Hf O Hf Hf O Hf Hf Hf O Hf O O O O O O O Hf Hf O Hf Hf O O O O Hf O O O Hf O O O O Hf O O O O O Hf O O O Hf Hf Hf O Hf O O O Hf Hf O O O O O O O O O O Hf Hf O O O Hf O Ti O O Li Ti O O Ti O O O Li Li O O O Li Ti", "tags": "110111010000111101000011111101010110011010100010111110011111100110000001211121212222122121212111212211212112111221112111122221221122122221211122111111111111111111", "positions_angstrom": [[8.604, 3.779, 11.235], [3.696, 3.681, 11.775], [5.738, 10.232, 6.16], [6.103, 7.922, 13.334], [1.418, 5.705, 15.438], [4.392, 0.933, 10.47], [6.43, 6.566, 7.388], [0.049, 4.691, 12.834], [1.25, 0.537, 7.273], [0.655, 1.933, 5.153], [3.642, 8.702, 6.598], [6.142, 5.999, 8.91], [3.938, 3.157, 13.313], [5.183, 6.893, 9.928], [10.078, 1.194, 8.906], [2.466, 8.327, 14.611], [0.728, 7.141, 7.789], [2.217, 1.844, 9.322], [9.621, 7.134, 5.242], [8.644, 1.46, 8.127], [10.139, 5.967, 7.546], [3.02, 0.403, 5.48], [5.793, 8.206, 14.995], [9.215, 10.429, 11.975], [5.933, 10.272, 12.148], [8.485, 1.027, 11.068], [8.203, 9.12, 12.182], [3.238, 5.242, 11.691], [0.461, 9.756, 5.047], [6.564, 8.802, 12.037], [0.999, 1.764, 8.31], [4.534, 6.073, 11.133], [2.16, 6.698, 7.137], [0.877, 7.564, 9.309], [6.343, 2.357, 11.38], [4.944, 6.432, 6.674], [1.363, 0.512, 5.656], [7.809, 2.465, 9.087], [0.132, 1.474, 17.492], [7.773, 0.113, 7.901], [3.263, 0.58, 9.444], [8.379, 9.39, 5.731], [9.984, 6.066, 10.781], [7.14, 9.61, 6.788], [4.124, 10.233, 6.537], [3.674, 7.267, 7.309], [2.689, 5.59, 13.143], [10.28, 2.947, 6.137], [0.972, 6.661, 10.682], [9.308, 1.855, 14.467], [1.621, 9.435, 11.445], [7.818, 2.474, 10.732], [0.047, 9.89, 11.181], [0.056, 8.493, 7.194], [9.87, 8.713, 5.741], [5.287, 1.19, 11.765], [2.594, 3.15, 14.184], [1.514, 7.832, 11.671], [8.232, 6.04, 12.678], [5.159, 1.636, 19.174], [3.393, 1.904, 17.302], [9.252, 5.818, 6.19], [8.962, 2.128, 6.675], [6.077, 8.084, 10.647], [9.285, 5.106, 11.922], [9.746, 4.379, 5.546], [3.961, 7.389, 8.904], [6.796, 8.162, 7.451], [7.65, 5.815, 6.596], [4.055, 0.388, 8.031], [0.745, 3.134, 7.453], [2.3, 9.846, 9.962], [5.228, 6.631, 21.422], [8.78, 9.274, 18.472], [8.475, 7.153, 14.335], [8.821, 5.627, 17.535], [5.227, 2.747, 22.896], [6.921, 2.935, 18.819], [3.477, 4.043, 22.526], [5.04, 0.791, 17.175], [1.728, 2.747, 22.898], [6.979, 9.294, 22.523], [10.478, 0.264, 21.137], [6.978, 2.793, 20.941], [2.584, 7.371, 17.066], [5.23, 7.999, 22.894], [5.227, 10.439, 22.948], [1.747, 4.155, 19.158], [3.476, 2.792, 20.941], [1.668, 5.52, 17.604], [3.478, 9.293, 22.523], [10.217, 8.063, 14.5], [6.975, 4.043, 22.526], [0.029, 2.99, 18.856], [5.353, 4.22, 19.029], [8.584, 4.053, 18.829], [3.478, 0.265, 21.134], [3.492, 4.697, 17.328], [8.726, 6.629, 21.424], [10.481, 8.044, 20.937], [3.853, 9.818, 17.815], [8.789, 1.62, 19.299], [10.478, 9.291, 22.525], [1.815, 1.656, 19.312], [3.479, 5.516, 21.137], [10.468, 6.918, 17.227], [7.011, 1.267, 17.519], [1.727, 6.629, 21.421], [0.037, 4.328, 17.336], [2.414, 10.163, 12.6], [1.593, 9.458, 19.07], [8.728, 7.998, 22.895], [8.727, 10.44, 22.953], [8.853, 0.482, 17.567], [9.014, 0.723, 15.593], [4.904, 9.574, 15.142], [10.479, 2.791, 20.944], [1.879, 0.395, 17.617], [10.437, 8.215, 18.815], [3.525, 3.19, 18.869], [7.923, 2.643, 14.17], [5.229, 1.38, 21.423], [3.479, 8.042, 20.939], [1.727, 5.189, 22.949], [5.227, 5.189, 22.95], [5.348, 5.733, 17.461], [1.728, 1.379, 21.425], [8.729, 2.748, 22.898], [7.328, 8.408, 15.449], [4.396, 1.588, 13.051], [8.724, 5.189, 22.952], [6.976, 5.515, 21.136], [1.664, 6.82, 19.311], [6.981, 8.044, 20.938], [1.727, 7.997, 22.892], [6.98, 0.267, 21.136], [1.729, 10.438, 22.951], [3.244, 8.166, 18.811], [10.477, 4.043, 22.528], [0.577, 9.349, 16.741], [4.83, 6.938, 19.036], [9.045, 6.755, 19.324], [8.73, 1.38, 21.427], [10.475, 5.515, 21.138], [6.414, 3.171, 15.113], [0.017, 2.878, 14.729], [5.176, 3.964, 14.014], [7.401, 7.908, 19.005], [1.091, 7.806, 15.755], [6.588, 3.994, 16.794], [8.623, 5.698, 15.522], [1.17, 4.314, 14.22], [5.094, 6.892, 15.655], [9.732, 0.701, 13.291], [2.316, 0.377, 15.505], [10.315, 9.993, 14.94], [3.338, 6.464, 14.678], [2.065, 5.486, 10.559], [5.487, 1.744, 15.479], [7.083, 6.572, 17.683], [0.296, 9.609, 9.085], [3.18, 9.968, 14.338]]}, "structure_after_r2SCAN": {"cell_angstrom": [10.5, 10.5, 28.0], "elements": "O O O O O O Si O O O O O Si Si O O Si O O Si O O Si Si O O O Si O Si Si O O O O O Si O O O Si O O Si Si Si O Si Si Si Si Si O O Si Si O O O O O Si O O Si O O O O O O O Hf O Hf Hf O Hf Hf Hf O Hf O O O O O O O Hf Hf O Hf Hf O O O O Hf O O O Hf O O O O Hf O O O O O Hf O O O Hf Hf Hf O Hf O O O Hf Hf O O O O O O O O O O Hf Hf O O O Hf O Ti O O Li Ti O O Ti O O O Li Li O O O Li Ti", "tags": "110111010000111101000011111101010110011010100010111110011111100110000001211121212222122121212111212211212112111221112111122221221122122221211122111111111111111111", "positions_angstrom": [[8.67, 3.704, 11.233], [3.744, 3.629, 11.789], [5.738, 10.232, 6.16], [6.092, 7.842, 13.328], [1.48, 5.494, 15.5], [4.424, 0.911, 10.466], [6.43, 6.566, 7.388], [0.089, 4.605, 12.858], [1.25, 0.537, 7.273], [0.655, 1.933, 5.153], [3.642, 8.702, 6.598], [6.142, 5.999, 8.91], [3.97, 3.084, 13.327], [5.176, 6.869, 9.936], [10.081, 1.192, 8.895], [2.508, 8.146, 14.663], [0.728, 7.141, 7.789], [2.222, 1.825, 9.319], [9.621, 7.134, 5.242], [8.644, 1.46, 8.127], [10.139, 5.967, 7.546], [3.02, 0.403, 5.48], [5.84, 8.014, 15.012], [9.232, 10.342, 11.978], [5.951, 10.201, 12.141], [8.55, 0.968, 11.063], [8.217, 9.042, 12.127], [3.254, 5.181, 11.712], [0.461, 9.756, 5.047], [6.581, 8.727, 12.054], [0.999, 1.764, 8.31], [4.529, 6.025, 11.118], [2.16, 6.698, 7.137], [0.875, 7.52, 9.318], [6.394, 2.286, 11.393], [4.944, 6.432, 6.674], [1.363, 0.512, 5.656], [7.818, 2.442, 9.103], [0.196, 1.254, 17.575], [7.773, 0.113, 7.901], [3.276, 0.566, 9.459], [8.379, 9.39, 5.731], [10.012, 6.004, 10.809], [7.14, 9.61, 6.788], [4.124, 10.233, 6.537], [3.674, 7.267, 7.309], [2.723, 5.512, 13.167], [10.28, 2.947, 6.137], [0.995, 6.605, 10.693], [9.316, 1.683, 14.521], [1.666, 9.382, 11.479], [7.864, 2.409, 10.75], [0.088, 9.832, 11.197], [0.056, 8.493, 7.194], [9.87, 8.713, 5.741], [5.325, 1.128, 11.771], [2.608, 3.024, 14.169], [1.557, 7.775, 11.669], [8.259, 5.922, 12.707], [5.219, 1.414, 19.244], [3.452, 1.703, 17.387], [9.252, 5.818, 6.19], [8.962, 2.128, 6.675], [6.079, 8.039, 10.651], [9.335, 5.019, 11.944], [9.746, 4.379, 5.546], [3.961, 7.389, 8.904], [6.796, 8.162, 7.451], [7.65, 5.815, 6.596], [4.055, 0.388, 8.031], [0.745, 3.134, 7.453], [2.324, 9.828, 9.989], [5.299, 6.387, 21.502], [8.857, 9.037, 18.509], [8.55, 6.908, 14.423], [8.9, 5.397, 17.611], [5.298, 2.503, 22.975], [6.981, 2.694, 18.902], [3.548, 3.799, 22.605], [5.082, 0.582, 17.232], [1.799, 2.503, 22.978], [7.05, 9.05, 22.603], [10.549, 0.02, 21.217], [7.048, 2.549, 21.021], [2.641, 7.172, 17.127], [5.301, 7.755, 22.973], [5.298, 10.195, 23.027], [1.817, 3.931, 19.234], [3.547, 2.548, 21.02], [1.744, 5.295, 17.675], [3.549, 9.049, 22.603], [10.265, 7.839, 14.569], [7.046, 3.799, 22.605], [0.098, 2.765, 18.939], [5.433, 4.003, 19.092], [8.643, 3.811, 18.878], [3.549, 0.021, 21.213], [3.564, 4.488, 17.401], [8.797, 6.385, 21.503], [10.552, 7.8, 21.016], [3.93, 9.599, 17.895], [8.85, 1.382, 19.373], [10.549, 9.047, 22.604], [1.89, 1.429, 19.389], [3.55, 5.272, 21.216], [10.537, 6.712, 17.301], [7.06, 1.023, 17.588], [1.798, 6.385, 21.501], [0.116, 4.108, 17.419], [2.466, 10.064, 12.652], [1.648, 9.229, 19.117], [8.799, 7.754, 22.974], [8.798, 10.196, 23.032], [8.91, 0.265, 17.646], [9.064, 0.564, 15.665], [4.958, 9.378, 15.22], [10.55, 2.547, 21.023], [1.943, 0.187, 17.699], [10.496, 7.975, 18.92], [3.598, 2.978, 18.961], [7.93, 2.456, 14.205], [5.3, 1.136, 21.502], [3.55, 7.798, 21.018], [1.798, 4.945, 23.028], [5.298, 4.945, 23.03], [5.419, 5.512, 17.515], [1.799, 1.135, 21.505], [8.8, 2.504, 22.978], [7.381, 8.188, 15.46], [4.446, 1.534, 13.048], [8.795, 4.945, 23.031], [7.047, 5.271, 21.215], [1.737, 6.594, 19.381], [7.052, 7.8, 21.017], [1.798, 7.754, 22.972], [7.051, 0.023, 21.215], [1.8, 10.194, 23.03], [3.311, 7.947, 18.886], [10.548, 3.799, 22.607], [0.642, 9.167, 16.756], [4.902, 6.721, 19.076], [9.102, 6.516, 19.396], [8.801, 1.136, 21.506], [10.546, 5.271, 21.217], [6.415, 2.974, 15.167], [0.018, 2.725, 14.753], [5.193, 3.847, 14.093], [7.476, 7.654, 19.083], [1.148, 7.621, 15.844], [6.626, 3.757, 16.844], [8.725, 5.444, 15.58], [1.17, 4.153, 14.272], [5.166, 6.684, 15.663], [9.724, 0.543, 13.336], [2.432, 0.186, 15.59], [10.263, 9.75, 15.007], [3.386, 6.264, 14.757], [2.082, 5.425, 10.57], [5.506, 1.535, 15.519], [7.159, 6.341, 17.713], [0.303, 9.586, 9.181], [3.234, 9.763, 14.402]]}, "run_times": ["melt and quench of 2 cells with the learned potential PET-MAD, 64 runs (162 atoms): 2,114 to 5,623 s each on 4 vCPUs (AMD EPYC, Intel Xeon).", "r²SCAN relaxation, 128 runs (162 atoms): 72 to 1,006 s each on 16 vCPUs (AMD EPYC, Intel Xeon).", "HSE06 single point, 4 runs (162 atoms): 407 to 1,090 s each on 16 vCPUs (AMD EPYC, Intel Xeon)."]}